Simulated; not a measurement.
{"material": "Fd-3m YPt₂(111) on P6₃/mmc Ti₃SiC₂(0001)", "family": "joints between two conductors", "design": {"substrate": "Ti3SiC2", "film": "YPt2", "fit": 1}, "method": "One abrupt interface between two stoichiometric slabs in vacuum, at 0 K, with the film strained to the substrate. Indices are on the axes of each space group's standard setting. Each crystal was relaxed beforehand in r²SCAN+rVV10 in VASP. The learned potential PET-MAD ranked its faces and endings, and with D3 chose the arrangement, and but for magnetic metals and some other magnets set the film's thinning and inner displacements and each slab's far face, which DFT holds as they are. r²SCAN+rVV10 in our DFT code (PAW, 480 eV, dipole correction) relaxed up to 6 Å on each side of the interface, and the same atoms of each slab alone, for up to three pairs of endings. The values are those of the pair with the highest work of separation less the cost of its two cuts, which is the potential's less what the bare slabs gain in DFT.", "check_against_measurements": {"summary": "The works were compared with published values for 30 pairs. The 6 pairs of solid elements, whose values rest on estimated surface energies, were 0.27 J/m² off (root mean square), but the 24 of a metal on a carbide, nitride or boride, mostly measured as liquid drops and then raised by 28% (the median by which the solid metals' calculated surface energies exceed their liquids' measured surface tensions), were 1.3 J/m² too high on average, and their differences hardly beat predicting none (1.15 against 1.26 J/m²). The work functions of 41 faces, nearly all of elements, were 0.31 eV off, and 0.11 eV too low on average. Works between other compounds, and the distance, are unchecked. About a fifth of the library was added after this comparison: most of its magnets, ordered alloys and semimetals, every crystal of over 24 atoms, and those with Pr, Nd or a noble gas.", "properties": {"work of separation": {"bar": "missed, with an error in a change of 1.18 J/m², against a bar of 0.45 and 1.44 for predicting no change", "least_change_taken_as_resolved": "1.45 J/m²"}, "contact potential": {"bar": "missed, with an error in a change of 0.41 eV, against a bar of 0.30 and 0.82 for predicting no change", "least_change_taken_as_resolved": "0.45 eV"}}}, "warnings": ["Nothing tests how far the two crystals would react in time, or whether this interface could be grown. Other faces, endings or oxygen contents can give very different values."], "substrate": {"formula": "Ti3SiC2", "space_group": "P6_3/mmc", "lattice_lengths_A": [3.066, 3.066, 17.651], "face": "(0001)", "cells_in_the_ending": 1, "outer_planes_before_relaxing": "Ti, C at 1.1 Å, Ti at 2.4 Å", "on_the_relaxed_bare_face": "each element's outermost atom lies at a depth of 0.0 Å for Ti, 1.0 Å for C and 6.7 Å for Si", "bare_work_function_eV": 4.83}, "film": {"formula": "YPt2", "space_group": "Fd-3m", "lattice_lengths_A": [7.633, 7.633, 7.633], "face": "(111)", "cells_in_the_ending": 1, "outer_planes_before_relaxing": "Pt₃, Y at 1.7 Å, Pt at 2.2 Å, Y at 2.8 Å", "on_the_relaxed_bare_face": "each element's outermost atom lies at a depth of 0.0 Å for Pt and 1.2 Å for Y", "note": "The lattice lengths are the unstrained crystal's, and the bare levels the strained film's.", "bare_work_function_eV": 4.96}, "fit": "1 cell of YPt₂(111) on 3 of Ti₃SiC₂(0001), with [1-10] along [1-100], in 24.4 Å² and 54 atoms; the film is strained by −1.6% and −1.6% in the plane and +1.3% along its normal", "values": {"work_of_separation_J_per_m2": 4.9, "shortest_distance_across_A": 2.66, "contact_potential_eV": 0.13}, "standard_errors": {}, "definitions": {"work_of_separation_J_per_m2": "The energy to part the interface into two relaxed slabs, with the film still strained.", "shortest_distance_across_A": "The shortest distance between an atom of the substrate and one of the film.", "contact_potential_eV": "The film's work function less the substrate's, on the bare faces that join."}, "search": ["the learned potential PET-MAD, with D3's dispersion, relaxed 48 placings of 6 pairs of endings, and has a work of separation of 5.38 J/m² for this one", "Ti₃SiC₂ ends, before relaxing and in one cell of its face, in Ti, C at 1.1 Å, Ti at 2.4 Å", "YPt₂ ends, before relaxing and in one cell of its face, in Pt₃, Y at 1.7 Å, Pt at 2.2 Å, Y at 2.8 Å"], "other_endings": ["in the same DFT with Ti₃SiC₂ ending in Si, Ti at 2.0 Å and YPt₂ ending in Y, Pt at 0.6 Å, Y at 1.1 Å, Pt₃ at 2.8 Å, which ranks 0.46 J/m² behind: contact potential −1.20 eV and work of separation 4.41 J/m², with a bare work function of 5.00 eV for Ti₃SiC₂, a bare work function of 3.80 eV for YPt₂ and Pt–Si nearest across (its joined cell's furthest atom, of Si, moved 1.17 Å; less sure, for a rearranged bare slab)", "in the same DFT with Ti₃SiC₂ ending in Si, Ti at 2.0 Å, which ranks 0.86 J/m² behind: contact potential −0.04 eV and work of separation 3.98 J/m², with a bare work function of 5.00 eV for Ti₃SiC₂ and Pt–Si nearest across (its joined cell's furthest atom, of Si, moved 0.65 Å; less sure, for a rearranged bare slab)"], "bonding": "shortest distance across 2.66 Å (Pt–Ti, the film's atom first); contacts within 1.17 times their covalent radii and 0.7 Å of both atoms' shortest: Pt–Ti 36.8 per nm² at 2.66–3.29 Å, Y–Ti 4.1 per nm² at 3.50 Å", "structure": {"cell_A": [[0.0, 5.311, 0.0], [-4.599, -2.655, 0.0], [0.0, 0.0, 43.2]], "symbols": "Si Ti C Ti C Ti Si Ti C Ti C Ti Si Ti C Ti C Ti Si Ti C Ti C Ti Si Ti C Ti C Ti Si Ti C Ti C Ti Y Pt Y Pt Pt Pt Y Pt Y Pt Pt Pt Y Pt Y Pt Pt Pt", "substrate_atoms": 36, "positions_from_the_learned_potential_A": [[-3.06, 0.01, 6.83], [-3.07, 1.77, 8.97], [-1.53, 0.88, 10.09], [-3.07, 0.0, 11.37], [-3.07, 1.77, 12.65], [-1.53, 0.89, 13.76], [-3.07, 0.0, 15.79], [-1.53, 0.89, 17.81], [-3.07, 1.77, 18.91], [-3.07, -0.0, 20.2], [-1.51, 0.9, 21.49], [-3.07, 1.77, 22.54], [-4.59, -2.65, 6.83], [-4.6, -0.88, 8.97], [-3.07, 3.54, 10.09], [-4.6, -2.65, 11.37], [-4.6, -0.89, 12.65], [-3.07, -1.77, 13.76], [0.0, 0.0, 15.79], [-3.07, -1.77, 17.81], [-4.6, -0.89, 18.91], [-0.0, 0.01, 20.2], [-3.09, -1.75, 21.49], [-0.0, 1.77, 22.65], [-1.53, 2.66, 6.83], [-1.53, -0.88, 8.97], [-4.6, 0.88, 10.09], [-1.53, 2.66, 11.37], [-1.53, 4.43, 12.65], [0.0, 3.54, 13.76], [-1.53, 2.66, 15.79], [0.0, 3.54, 17.81], [-1.53, 4.42, 18.91], [-1.53, 2.65, 20.2], [-0.0, 3.51, 21.49], [-1.53, 4.42, 22.56], [-4.6, -0.88, 36.37], [-3.07, 1.76, 35.95], [-1.53, -0.88, 35.16], [-3.84, -2.21, 33.66], [-1.54, 1.79, 33.65], [-3.83, 0.45, 33.64], [-1.54, -0.88, 31.92], [-0.0, 1.77, 31.43], [-3.07, 1.77, 30.85], [-0.7, 3.15, 29.23], [-3.06, -0.92, 29.23], [-0.8, 0.5, 29.19], [-3.07, 1.77, 27.56], [-1.54, 4.41, 27.02], [-0.0, 1.76, 26.15], [-2.43, 0.36, 24.74], [-4.6, 1.89, 24.75], [-2.19, 3.01, 24.75]], "relaxed_positions_A": [[-3.06, 0.01, 6.83], [-3.07, 1.77, 8.97], [-1.53, 0.88, 10.09], [-3.07, 0.0, 11.37], [-3.07, 1.77, 12.65], [-1.53, 0.89, 13.76], [-3.07, 0.0, 15.79], [-1.53, 0.89, 17.81], [-3.07, 1.77, 18.91], [-3.07, -0.0, 20.19], [-1.51, 0.9, 21.48], [-3.07, 1.77, 22.55], [-4.59, -2.65, 6.83], [-4.6, -0.88, 8.97], [-3.07, 3.54, 10.09], [-4.6, -2.65, 11.37], [-4.6, -0.89, 12.65], [-3.07, -1.77, 13.76], [0.0, 0.0, 15.79], [-3.07, -1.77, 17.81], [-4.6, -0.88, 18.91], [-0.0, 0.0, 20.19], [-3.09, -1.75, 21.48], [-0.0, 1.77, 22.62], [-1.53, 2.66, 6.83], [-1.53, -0.88, 8.97], [-4.6, 0.88, 10.09], [-1.53, 2.66, 11.37], [-1.53, 4.43, 12.65], [0.0, 3.54, 13.76], [-1.53, 2.66, 15.79], [0.0, 3.54, 17.81], [-1.53, 4.43, 18.91], [-1.53, 2.65, 20.19], [-0.01, 3.51, 21.48], [-1.54, 4.43, 22.55], [-4.6, -0.88, 36.39], [-3.07, 1.76, 35.97], [-1.53, -0.88, 35.18], [-3.84, -2.21, 33.68], [-1.54, 1.79, 33.66], [-3.83, 0.45, 33.66], [-1.54, -0.88, 31.94], [-0.0, 1.77, 31.45], [-3.07, 1.77, 30.87], [-0.66, 3.16, 29.23], [-3.06, -0.99, 29.23], [-0.86, 0.51, 29.21], [-3.06, 1.78, 27.56], [-1.54, 4.42, 27.02], [0.01, 1.77, 26.13], [-2.41, 0.38, 24.74], [-4.59, 1.9, 24.74], [-2.18, 3.02, 24.72]], "largest_force_eV_per_A": 0.024}, "run_times": ["structure search with the learned potential PET-MAD and D3 (54 atoms): 150 s on 16 vCPUs (AMD EPYC).", "r²SCAN+rVV10 relaxation of a slab in our DFT code, 7 runs (18 to 54 atoms): 44 to 225 s each on 16 vCPUs (AMD EPYC, Intel Xeon).", "r²SCAN+rVV10 single point of a slab in our DFT code, 7 runs (18 to 54 atoms): 39 to 372 s each on 16 vCPUs (Intel Xeon)."]}